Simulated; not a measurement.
{"material": "amorphous SiO₂/largely crystalline HfO₂ with an oxide layer of 75% Sr and 25% Lu", "family": "dipole layers between amorphous silica and largely crystalline hafnia", "design": {"dopant": "Sr", "codopant": "Lu", "share": 25}, "added_cations_1e14_per_cm2": {"Lu": 1.81, "Sr": 5.44}, "method": "Learned potentials made this structure. NEP89 quenched the two films, and PET-MAD relaxed them, and then, with every mass set to 25 u, melted the middle of the stack at 5000 K, held it at 3200 K for 4.5 ps, cooled it to 1400 K in 9 ps and then to 100 K, and relaxed it. r²SCAN at 500 eV (PAW, Γ point, dipole correction) then relaxed it for up to 12 steps, towards 0.12 eV/Å. Atoms tagged 0 stayed where the potentials put them, and those tagged 2 moved as one body. The undoped stacks' and crystalline oxides' values were calculated beforehand in the DFT code, with the same PAW files. A threshold shift is the vacuum step of a blank, which is the same stack with a layer of HfO₂, less this stack's.", "check_against_measurements": "This method missed its check: for six elements, differences between mean shifts were 0.32 V off, where 0.25 was allowed and predicting no change gives 0.44. That supports a large change's direction, and not its size. The other quantities are unchecked. No measured shift was compared for Lu. Measured with Sr alone, in other stacks: the most negative of five caps of unknown dose (Kirsch et al., Applied Physics Letters, 2008), whose shifts were 0.25 to 0.6 V in size (Sivasubramani et al., VLSI Symposium 2007).", "limits": "There is no silicon channel, gate metal or fixed charge, and the layer was put at the interface by hand. The potentials have no explicit long-range electrostatics. PET-MAD's energies favour large dipoles more than r²SCAN's do, so it probably exaggerates differences between layers. The slab's free faces can set its gap. The melt's height is fixed by an assumed volume for each oxide, which the added thickness mostly repeats.", "note": "This is one small glass. Its step scatters from glass to glass by 0.6 to 1.2 V, depending on the layer, so only the mean of many is a prediction. A state's shares are as the DFT code divides it among the atoms, and another division would give other shares.", "zero_of_the_shifts": "The blank only adds HfO₂ to HfO₂, which should shift nothing, yet its vacuum step lies 0.26 ± 0.05 V from that of the stack with no layer, for an unknown cause. So the zero of these shifts is unsure by about that much, and those from the blank were mostly more negative than the measured ones.", "threshold_shift_of_all_cells_V": {"mean": -1.041, "standard_error": 0.085, "cells": 128, "mean_from_the_stack_with_no_layer": -0.776}, "r2SCAN": {"vacuum_step_hafnia_less_silica_eV": -1.03, "slab_gap_eV": 4.122, "highest_filled_state_shares": {"O": 0.95, "Si": 0.04, "Hf": 0.0, "Sr": 0.01, "Lu": 0.0}, "lowest_empty_state_shares": {"O": 0.4, "Si": 0.0, "Hf": 0.6, "Sr": 0.0, "Lu": 0.0}, "threshold_shift_V": -0.336, "largest_force_left_eV_per_angstrom": 0.097, "dopants": {"Lu": {"effective_coordination_number": 5.57, "oxygen_bond_angstrom": 2.242, "share_of_its_oxygens_on_Si": 0.4, "share_of_its_oxygens_on_Hf": 0.7}, "Sr": {"effective_coordination_number": 4.81, "oxygen_bond_angstrom": 2.511, "share_of_its_oxygens_on_Si": 0.83, "share_of_its_oxygens_on_Hf": 0.26}}, "Si_O_Si_bridges": 39, "oxygens_on_one_Si": 18, "O_O_bonds": 0}, "structure_from_the_learned_potentials": {"cell_angstrom": [10.5, 10.5, 29.0], "elements": "O O O O O Si Si O Si Si Si Si O O O O O O Si O O O Si O Si Si O Si Si O O O O O O Si O O O O Si O O O O Si Si Si O O O Si Si Si O O O O O O O Si O O O Si O O Si Si O O Hf O O O Hf Hf O O O O Hf O O Hf O O Hf O Hf O O O Hf O O O O O Hf Hf O O O O O O O Hf O O O O O O O Hf Hf Hf Hf O O O O O Hf O O Hf Hf O O Hf Hf O O Hf Hf O Hf Hf O O O O Sr Sr O O O Sr Sr Lu O O O Sr Sr O Lu", "tags": "00011101110100101100001110110011101000110001010010101100001001111000111112211211212111211122221112222112222221121112112221112222221211211211122111111111111111111", "positions_angstrom": [[0.65, 7.372, 8.607], [7.923, 1.244, 8.836], [8.606, 9.774, 5.823], [5.034, 1.389, 18.243], [2.783, 9.623, 10.641], [7.489, 7.025, 9.984], [7.054, 9.508, 6.266], [6.588, 8.279, 10.392], [8.122, 2.873, 9.255], [1.692, 6.134, 16.349], [3.577, 5.791, 7.198], [3.329, 8.502, 11.673], [9.646, 9.429, 8.13], [1.666, 3.479, 5.271], [9.057, 7.515, 10.137], [0.365, 2.667, 7.369], [5.985, 3.798, 12.445], [2.134, 4.725, 11.017], [6.63, 6.561, 7.001], [2.725, 1.775, 6.892], [2.504, 6.864, 6.599], [7.392, 6.573, 8.446], [1.546, 4.003, 14.423], [1.241, 1.085, 11.497], [3.047, 1.636, 15.115], [6.426, 0.661, 8.573], [5.681, 0.242, 9.991], [6.167, 4.419, 10.99], [10.016, 9.482, 6.562], [9.395, 3.806, 5.498], [7.237, 5.73, 10.937], [6.654, 3.31, 9.905], [7.204, 10.279, 12.152], [0.58, 0.2, 6.379], [6.533, 3.14, 15.694], [1.262, 1.297, 7.382], [8.175, 3.65, 7.811], [7.003, 2.709, 5.572], [9.256, 3.243, 10.281], [3.334, 7.109, 10.854], [0.353, 3.848, 6.222], [1.536, 0.612, 8.811], [5.041, 6.431, 7.29], [4.823, 9.097, 12.068], [3.737, 4.37, 6.452], [1.047, 8.158, 13.885], [5.783, 1.675, 5.881], [3.136, 2.977, 5.887], [2.667, 0.183, 15.744], [4.432, 2.27, 5.154], [4.717, 4.93, 10.443], [7.929, 3.869, 6.225], [3.234, 5.573, 10.245], [1.486, 0.054, 10.333], [6.676, 9.743, 7.838], [6.801, 7.912, 6.096], [5.627, 1.62, 7.516], [6.175, 0.134, 5.439], [1.21, 7.242, 15.262], [0.434, 5.36, 6.839], [0.163, 8.031, 6.146], [10.123, 8.419, 9.291], [0.254, 9.421, 10.392], [0.964, 6.251, 17.848], [2.569, 8.382, 13.152], [0.928, 6.899, 7.052], [2.892, 5.455, 8.629], [7.207, 5.324, 6.114], [6.121, 9.644, 11.159], [6.744, 6.816, 17.279], [1.728, 2.34, 14.409], [0.226, 4.305, 13.569], [0.761, 10.392, 16.414], [1.482, 0.062, 21.833], [10.227, 8.167, 23.843], [6.771, 3.942, 19.619], [3.31, 2.558, 18.46], [3.23, 1.478, 22.317], [10.122, 9.264, 19.755], [8.268, 6.672, 18.069], [6.731, 0.109, 23.788], [3.312, 9.162, 19.938], [10.228, 6.727, 22.32], [1.477, 3.535, 18.251], [4.172, 1.37, 13.991], [8.417, 5.114, 19.681], [4.978, 7.842, 22.03], [7.014, 9.465, 18.891], [1.599, 10.235, 19.744], [3.208, 6.482, 19.937], [4.979, 9.315, 23.418], [8.49, 5.313, 21.834], [3.229, 0.109, 23.789], [8.476, 7.839, 22.032], [10.244, 2.458, 18.345], [6.619, 5.634, 16.204], [10.289, 1.563, 16.426], [6.725, 8.168, 23.846], [4.979, 2.593, 22.026], [6.73, 5.358, 23.789], [4.979, 4.064, 23.417], [1.45, 4.989, 19.705], [9.556, 9.167, 16.972], [10.232, 5.358, 23.793], [3.229, 5.36, 23.791], [3.23, 8.169, 23.844], [8.49, 0.062, 21.834], [1.481, 5.312, 21.834], [10.231, 0.107, 23.791], [10.16, 7.774, 18.444], [5.399, 6.739, 18.262], [8.48, 2.59, 22.031], [3.225, 1.193, 20.118], [10.191, 1.299, 20.094], [4.794, 4.039, 17.941], [1.478, 7.84, 22.033], [6.794, 0.205, 15.461], [3.482, 7.816, 18.343], [3.228, 6.729, 22.318], [6.727, 6.729, 22.32], [1.48, 9.314, 23.419], [6.789, 6.338, 20.314], [4.568, 9.306, 17.754], [1.524, 8.799, 18.01], [4.984, 0.066, 21.833], [10.231, 2.918, 23.841], [8.48, 9.313, 23.419], [6.728, 2.919, 23.842], [1.482, 2.59, 22.029], [1.482, 4.064, 23.418], [8.424, 0.096, 19.824], [3.232, 2.918, 23.843], [3.482, 2.638, 16.317], [5.104, 5.18, 19.699], [6.728, 1.48, 22.318], [10.224, 6.544, 20.095], [8.329, 1.123, 18.075], [8.483, 4.064, 23.418], [5.049, 10.41, 19.536], [6.709, 1.1, 20.281], [7.644, 9.877, 16.932], [10.231, 1.477, 22.317], [4.98, 5.314, 21.832], [10.179, 4.001, 19.944], [6.739, 8.174, 16.408], [8.758, 3.813, 17.848], [9.659, 10.098, 12.46], [10.279, 5.135, 11.362], [1.147, 4.681, 15.888], [3.254, 6.416, 16.667], [1.538, 0.958, 18.169], [4.734, 9.411, 15.11], [8.759, 4.461, 15.515], [4.777, 4.41, 15.781], [3.082, 4.478, 14.148], [10.483, 7.666, 12.828], [0.53, 9.604, 14.504], [3.103, 2.761, 12.059], [6.481, 1.779, 13.631], [3.277, 3.969, 19.959], [6.718, 2.717, 17.803]]}, "structure_after_r2SCAN": {"cell_angstrom": [10.5, 10.5, 29.0], "elements": "O O O O O Si Si O Si Si Si Si O O O O O O Si O O O Si O Si Si O Si Si O O O O O O Si O O O O Si O O O O Si Si Si O O O Si Si Si O O O O O O O Si O O O Si O O Si Si O O Hf O O O Hf Hf O O O O Hf O O Hf O O Hf O Hf O O O Hf O O O O O Hf Hf O O O O O O O Hf O O O O O O O Hf Hf Hf Hf O O O O O Hf O O Hf Hf O O Hf Hf O O Hf Hf O Hf Hf O O O O Sr Sr O O O Sr Sr Lu O O O Sr Sr O Lu", "tags": "00011101110100101100001110110011101000110001010010101100001001111000111112211211212111211122221112222112222221121112112221112222221211211211122111111111111111111", "positions_angstrom": [[0.65, 7.372, 8.607], [7.923, 1.244, 8.836], [8.606, 9.774, 5.823], [5.168, 1.273, 17.838], [2.84, 9.628, 10.567], [7.491, 7.051, 9.963], [7.054, 9.508, 6.266], [6.542, 8.284, 10.285], [8.157, 2.868, 9.251], [1.819, 5.986, 16.02], [3.577, 5.791, 7.198], [3.396, 8.48, 11.558], [9.646, 9.429, 8.13], [1.666, 3.479, 5.271], [9.038, 7.561, 10.121], [0.365, 2.667, 7.369], [6.057, 3.971, 12.511], [2.178, 4.752, 10.98], [6.63, 6.561, 7.001], [2.725, 1.775, 6.892], [2.504, 6.864, 6.599], [7.392, 6.573, 8.446], [1.58, 3.904, 14.121], [1.241, 1.055, 11.454], [3.152, 1.563, 14.746], [6.426, 0.661, 8.573], [5.647, 0.272, 9.97], [6.213, 4.47, 11.012], [10.016, 9.482, 6.562], [9.395, 3.806, 5.498], [7.262, 5.776, 10.931], [6.732, 3.301, 9.997], [7.27, 10.238, 12.008], [0.58, 0.2, 6.379], [6.66, 3.066, 15.38], [1.262, 1.297, 7.382], [8.175, 3.65, 7.811], [7.003, 2.709, 5.572], [9.348, 3.229, 10.205], [3.456, 7.122, 10.708], [0.353, 3.848, 6.222], [1.536, 0.612, 8.811], [5.041, 6.431, 7.29], [4.866, 9.088, 12.008], [3.737, 4.37, 6.452], [1.103, 8.018, 13.637], [5.783, 1.675, 5.881], [3.136, 2.977, 5.887], [2.79, 0.098, 15.342], [4.432, 2.27, 5.154], [4.761, 4.889, 10.388], [7.929, 3.869, 6.225], [3.29, 5.57, 10.215], [1.512, 0.02, 10.309], [6.676, 9.743, 7.838], [6.801, 7.912, 6.096], [5.627, 1.62, 7.516], [6.175, 0.134, 5.439], [1.231, 7.113, 15.012], [0.434, 5.36, 6.839], [0.163, 8.031, 6.146], [10.128, 8.421, 9.285], [0.306, 9.384, 10.377], [1.154, 6.144, 17.537], [2.638, 8.269, 12.995], [0.928, 6.899, 7.052], [2.892, 5.455, 8.629], [7.207, 5.324, 6.114], [6.133, 9.637, 11.079], [6.855, 6.763, 16.864], [1.822, 2.256, 14.062], [0.208, 4.184, 13.336], [0.916, 10.285, 16.086], [1.62, -0.061, 21.422], [10.364, 8.044, 23.432], [6.903, 3.851, 19.232], [3.453, 2.456, 18.076], [3.367, 1.355, 21.905], [10.265, 9.156, 19.342], [8.385, 6.568, 17.619], [6.869, -0.014, 23.377], [3.463, 9.037, 19.548], [10.365, 6.604, 21.908], [1.622, 3.417, 17.884], [4.292, 1.349, 13.623], [8.552, 5.016, 19.269], [5.116, 7.718, 21.618], [7.151, 9.365, 18.48], [1.754, 10.113, 19.351], [3.348, 6.368, 19.544], [5.117, 9.192, 23.007], [8.628, 5.19, 21.423], [3.367, -0.014, 23.378], [8.614, 7.716, 21.621], [10.372, 2.372, 17.954], [6.673, 5.622, 15.758], [10.429, 1.44, 16.046], [6.863, 8.044, 23.435], [5.116, 2.47, 21.615], [6.868, 5.235, 23.377], [5.117, 3.941, 23.006], [1.597, 4.868, 19.319], [9.696, 9.055, 16.59], [10.37, 5.235, 23.382], [3.367, 5.236, 23.38], [3.368, 8.046, 23.433], [8.628, -0.062, 21.423], [1.619, 5.188, 21.423], [10.369, -0.016, 23.38], [10.295, 7.664, 18.045], [5.529, 6.665, 17.864], [8.617, 2.467, 21.62], [3.365, 1.073, 19.714], [10.316, 1.192, 19.689], [4.933, 3.953, 17.544], [1.616, 7.717, 21.622], [6.993, 0.155, 15.071], [3.609, 7.702, 17.95], [3.365, 6.606, 21.907], [6.864, 6.606, 21.908], [1.617, 9.191, 23.008], [6.936, 6.249, 19.893], [4.673, 9.202, 17.352], [1.664, 8.694, 17.623], [5.122, -0.057, 21.422], [10.369, 2.794, 23.43], [8.617, 9.19, 23.007], [6.865, 2.796, 23.431], [1.62, 2.467, 21.618], [1.619, 3.94, 23.007], [8.566, -0.018, 19.424], [3.369, 2.795, 23.432], [3.6, 2.554, 15.944], [5.243, 5.083, 19.29], [6.866, 1.357, 21.907], [10.321, 6.44, 19.694], [8.472, 1.026, 17.681], [8.62, 3.94, 23.007], [5.192, 10.294, 19.124], [6.849, 0.985, 19.869], [7.82, 9.807, 16.541], [10.368, 1.354, 21.906], [5.118, 5.191, 21.421], [10.311, 3.894, 19.542], [6.869, 8.133, 16.015], [8.883, 3.724, 17.456], [9.679, 10.132, 12.392], [10.339, 5.192, 11.22], [1.221, 4.547, 15.602], [3.389, 6.276, 16.266], [1.683, 0.852, 17.794], [4.9, 9.379, 14.776], [8.769, 4.452, 15.135], [4.899, 4.344, 15.36], [3.091, 4.432, 13.82], [10.571, 7.495, 12.569], [0.604, 9.47, 14.213], [3.116, 2.688, 11.779], [6.624, 1.794, 13.352], [3.43, 3.855, 19.576], [6.848, 2.607, 17.448]]}, "run_times": ["melt and quench of 2 cells with the learned potential PET-MAD, 64 runs (161 atoms): 2,335 to 5,266 s each on 4 vCPUs (AMD EPYC, Intel Xeon).", "r²SCAN relaxation, 128 runs (161 atoms): 110 to 1,275 s each on 16 vCPUs (AMD EPYC, Intel Xeon).", "HSE06 single point, 4 runs (161 atoms): 382 to 676 s each on 16 vCPUs (AMD EPYC)."]}